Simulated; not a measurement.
{"formula": "MgAl2Br8", "space_group": "C2/c", "property": "refractive index and optical absorption", "method": {"name": "r²SCAN+rVV10 by independent particles, moved to HSE06's gap, without excitons, local fields, phonons or spin–orbit coupling", "program": "dft", "known_error": "In our tests on 54 crystals with direct gaps over 1.2 eV, it missed the refractive index measured below the gap by 3% on average, while Abbe numbers were about a quarter too high, and absorption near the edge was often only half the measured."}, "notes": ["Local fields would lower the index and the absorption most for light polarised perpendicular to its chains.", "The onsets rest on HSE06's gap, which is too narrow in such halides, and leave out excitons, which lower a real edge and so take back part of that error. In our tests on five, that gap lay from 1.5 eV under the measured edge of absorption to 0.3 above it.", "The remaining notes are on the crystal's structure and ground state.", "The gap of a halide in r²SCAN+rVV10 is typically 25 to 35% too narrow, by our tests."], "caution": "Some of these results are doubtful; see the notes after them.", "structure": {"cell": {"a": 18.106, "b": 7.96, "c": 12.368, "beta": 131.67}, "sites": [["Mg", "4e", 0, -0.0073, 0.25], ["Al", "8f", 0.0881, 0.2547, 0.533], ["Br", "8f", 0.0729, 0.2327, 0.19], ["Br", "8f", 0.0898, 0.2547, 0.7239], ["Br", "8f", 0.1598, 0.0115, 0.5302], ["Br", "8f", 0.1661, 0.4887, 0.5514]], "relaxed_in": "r²SCAN+rVV10", "starting_structure": "a calculated one from the Alexandria database"}, "values": {"refractive_index_at_long_wavelengths": 1.8, "electronic_permittivity": 3.24, "refractive_index_at_589_nm": 1.83, "refractive_index_at_589_nm_by_polarisation": {"perpendicular to the bc plane": 1.82, "along b": 1.83, "along c": 1.85}, "birefringence_at_long_wavelengths": 0.024, "birefringence_at_589_nm": 0.027, "abbe_number": 36, "onset_of_direct_absorption_at_1_per_μm_eV": 5.35, "onset_above_band_gap_eV": 0.15, "onset_of_direct_absorption_at_10_per_μm_eV": 6.19, "direct_absorption_at_589_nm_per_μm": 0, "efficiency_of_an_ideal_solar_cell_0.5_μm_thick_by_direct_absorption_percent": 0.0}, "ground_state": {"method": "r²SCAN+rVV10", "program": "dft", "energy_above_hull_meV_per_atom": 0, "magnetic_order": "none"}, "notes_on_the_results": {"notes": ["Every transition is moved up by 0.59 eV, which makes the least direct gap 5.22 eV, as in HSE06. That is also its band gap, to within 0.02 eV.", "The transition across r²SCAN+rVV10's least direct gap, at Γ, is forbidden or nearly so: its Kane energy 2|p|²/m is under 0.01 eV. The first transition at that point whose mean Kane energy is 1 eV or more lies 0.09 eV higher.", "Some polarisation reaches 1 per μm at 5.29 eV, and at 5.57 eV all of them do, a spread of 0.28 eV. The first polarisation lies along a and the last along b, 90° apart.", "Up to 12 eV, the mean ε₂, smoothed by 0.1 eV, has a peak of 6.3 at 9.6 eV.", "Spin–orbit coupling, which is left out, narrows the band gap by 0.08 eV, and may move the onsets by as much.", "The remaining notes are on the crystal's structure and ground state.", "The crystal's relaxation moved far from the starting structure."]}, "run_times": {"this_property": ["HSE06 single point with band energies (22 atoms, 12 k-points, bands at 5 k-points): 23 s on 32 vCPUs (AMD EPYC).", "r²SCAN+rVV10 single point with independent-particle optics (22 atoms, 24 k-points, 12-point k-mesh for the optics, 188 bands, k·p interpolation between the k-points): 52 s on 16 vCPUs (AMD EPYC).", "r²SCAN+rVV10 single point with independent-particle optics (22 atoms, 24 k-points, 1 k-point for the optics, 64 empty bands): 18 s on 16 vCPUs (AMD EPYC).", "Together these used 31 vCPU-minutes."]}}